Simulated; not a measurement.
{"formula": "Ti(NO3)4", "space_group": "P2_1/c", "property": "a calculation that gave no result", "of": {"calculation": "a search for hops in a learned potential", "settings": {"ion": "O", "by": "interstitial", "charge": 0}}, "method": {"name": "a search for hops in a learned potential, for the crystal as relaxed in r²SCAN+rVV10", "program": "UPET 0.3.1, and the DFT code"}, "notes": ["The remaining notes are on the crystal's structure and ground state.", "In a wide-gap oxide of Ti, V, Nb, Ta, Mo or W, the gap in r²SCAN+rVV10 is typically 0 to 15% below the measured edge of absorption, by our tests."], "structure": {"cell": {"a": 7.606, "b": 13.231, "c": 10.017, "beta": 124.67}, "sites": [["Ti", "4e", 0.1763, 0.1717, 0.4583], ["N", "4e", 0.0087, 0.5496, 0.2742], ["N", "4e", 0.142, 0.7448, 0.0623], ["N", "4e", 0.4017, 0.1734, 0.0308], ["N", "4e", 0.4908, 0.0648, 0.6583], ["O", "4e", 0.012, 0.6821, 0.9523], ["O", "4e", 0.0156, 0.0372, 0.3637], ["O", "4e", 0.0926, 0.7375, 0.6648], ["O", "4e", 0.0764, 0.1332, 0.2238], ["O", "4e", 0.0968, 0.0083, 0.8836], ["O", "4e", 0.2891, 0.7171, 0.5705], ["O", "4e", 0.3022, 0.2155, 0.8909], ["O", "4e", 0.334, 0.0835, 0.6684], ["O", "4e", 0.3534, 0.2154, 0.1232], ["O", "4e", 0.3566, 0.5163, 0.7465], ["O", "4e", 0.4637, 0.1061, 0.5299], ["O", "4e", 0.4749, 0.6057, 0.4268]], "relaxed_in": "r²SCAN+rVV10", "starting_structure": "a measured one from the Crystallography Open Database"}, "ground_state": {"method": "r²SCAN+rVV10", "program": "dft", "energy_above_hull_meV_per_atom": 0, "magnetic_order": "none"}, "notes_on_the_results": {"notes": ["No barrier is given for interstitial O in a neutral cell, since the search in the learned potential failed to reach the saddle of a hop that may decide the barrier, and a second search, in PET-OMat, gave no sound path either. So DFT had no sound path to calculate. The search ran in the learned potential PET-MAD, in a supercell of 68 atoms that repeats every 7.6 Å, with the crystal's lattice held. The interstitial's forms were then relaxed again in a cell of 272 atoms (15.7 Å), whose energies are given. The potential has no notion of charge. The interstitial can rest in several forms. Form A is a pair of O atoms 2.24 Å apart that share one O12 site. Form B, which is as low, is a pair of O atoms 2.25 Å apart that share one O5 site. Form C, which is 0.01 eV higher, is a pair of O atoms 2.19 Å apart that share one O10 site. Form D, which is 0.01 eV higher, is a pair of O atoms 2.10 Å apart that share one O6 site. Form E is 0.09 eV higher, F is 0.15 eV higher, G is 0.26 eV higher, H is 0.25 eV higher, I is 0.39 eV higher and J is 0.10 eV higher. Halfway along, and roughly relaxed by the potential in the smaller cell, one hop whose saddle wasn't reached lies at 0.34 eV. The search broke down there, so that is no result. Every barrier, place, length and energy here, but the perfect crystal's, comes from structures that the learned potential relaxed and DFT didn't. Fixed settings of the search for hops, unless a run says otherwise: BFGS relaxes the defect's forms to 0.015 eV/Å or for 150 steps, whichever comes first. A band starts with 5 to 9 images between its ends, and has springs of 1 eV/Å² and the improved tangent. FIRE moves it to 0.3 eV/Å or for 25 steps, and then, with its top image climbing and looser limits for the others, to 0.04 eV/Å or for 80 steps. A band that passes a resting place is split there. A top image that hasn't settled is then moved on its own, by BFGS. A hop is given up if its ends relax to other places, if over 0.12 eV/Å is left on its top image, or if an atom jumps over 2.2 Å between images. In a larger cell BFGS relaxes each form and saddle to 0.01 eV/Å or for 110 steps, with a saddle kept from moving along its band. Any band still running 120 minutes into the search is stopped, and so is any relaxation at 180 minutes. Within one search, any second potential only recalculates the energies, with no atom moved, and its figures aren't given here.", "The remaining notes are on the crystal's structure and ground state.", "Its volume ends 8% smaller than in the measured structure from which it began. The calculation leaves out thermal and zero-point expansion."]}, "run_times": {"this_calculation": ["The learned potential PET-MAD, relaxations and nudged elastic bands for an interstitial's hops (69 atoms, minima and saddles relaxed again with 273 atoms): 2.1 h on 16 vCPUs (AMD EPYC).", "The learned potential PET-OMat, relaxations and nudged elastic bands for an interstitial's hops (69 atoms, at least 1 path, minima and saddles relaxed again with 273 atoms): 2.1 h on 16 vCPUs (AMD EPYC).", "Together these used 66 vCPU-hours."]}}